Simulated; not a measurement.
{"material": "amorphous Mg₀.₉Sr₀.₁O₁ on GaN", "family": "amorphous insulators on GaN and silicon carbide", "design": {"channel": "GaN", "host": "Mg", "guest": "Sr", "share": 0.1, "nitrogen": 0}, "what": "one cell of amorphous Mg₀.₉Sr₀.₁O₁", "formula": "Mg58Sr6O64", "method": "Quenched from the melt with the learned potential PET-MAD, which also gave the vibrations, and relaxed with its cell in r²SCAN (our DFT code). The gap with vibrations is from one snapshot, so its difference from the gap at rest is noisy. A gap is at Γ. It passes over one filled level for every 20 anions, and up to as many empty ones that are spread over fewer than ten atoms. The optical permittivity is from r²SCAN in VASP.", "check_against_measurements": {"summary": "Barriers for holes were compared with 18 photoemission values from three groups, mostly of simple oxides on GaN. A change of insulator within one group's values was 0.63 eV off, against 1.03 eV for predicting no change, but among the metal oxides alone it was hardly better than predicting no change. Barriers for electrons failed the same check (1.6 eV off, no better than no change), and oxynitrides, the interface's own dipole and the other properties are unchecked.", "properties": {"barrier for holes": {"bar": "missed, with an error in a change of 0.63 eV, where 0.5 was allowed and predicting no change gives 1.03", "least_change_taken_as_resolved": "0.65 eV"}}, "failed": {"barrier for electrons": "an error in a change of 1.63 eV, against a bar of 0.50 and 1.60 for predicting no change"}}, "known_limit": "Against 12 measured cases on GaN and SiC, ten of this method's conduction edges were within about 0.8 eV, as often high as low. MgO's was about 3 eV too low, and that of an oxide of Al and Ti 1.5 eV too high. So a change in the barrier for electrons between insulators was no better than predicting none.", "caveats": ["By our own rule, a cell is partly crystallised if its cations' strongest Bragg peak is over half a perfect crystal's. Glassy ones have 0.15 to 0.4 of it, and some lie between.", "The hybrid's gaps of these glasses can miss those of real films by about 2 eV either way. Silica's is 9.9 eV against a measured 8.9 (Afanas'ev and Stesmans, 2000), and MgO's barriers on GaN are 2.3 eV for holes and 0.1 for electrons, against a measured 1.2 and 2.8 (Supardan and colleagues, 2019)."], "quench_ps": 13.8, "partly_crystallised": false, "density_g_cm3": 3.129, "optical_permittivity_zz": 2.946, "gap_ev": {"r2scan": 3.174, "hse06": 4.101, "dielectric_dependent_pbe0": 5.649, "dielectric_dependent_pbe0_with_vibrations": 5.58}, "cations": {"Mg": {"anions_around": 4.586, "median_bond_angstrom": 2.024}, "Sr": {"anions_around": 6.167, "median_bond_angstrom": 2.574}}, "largest_force_left_ev_angstrom": 0.039, "structure_from_learned_potential": {"lattice_angstrom": [[11.617, 0.0, 0.0], [0.0, 11.617, 0.0], [0.0, 0.0, 11.617]], "sites_fractional": [["O", 0.2593, 0.3103, 0.4784], ["O", 0.6206, 0.8492, 0.7684], ["Mg", 0.7776, 0.2151, 0.8483], ["O", 0.6051, 0.4462, 0.0706], ["O", 0.4377, 0.7345, 0.862], ["Mg", 0.662, 0.773, 0.1264], ["O", 0.3583, 0.1657, 0.2556], ["Mg", 0.4412, 0.3463, 0.78], ["O", 0.9595, 0.9627, 0.1263], ["Mg", 0.5392, 0.8771, 0.3086], ["O", 0.0069, 0.0675, 0.6628], ["Mg", 0.3982, 0.6957, 0.5502], ["Sr", 0.6085, 0.891, 0.5688], ["Mg", 0.3269, 0.4587, 0.408], ["O", 0.8068, 0.9334, 0.5128], ["Mg", 0.3439, 0.9967, 0.6573], ["O", 0.0856, 0.3621, 0.9187], ["Mg", 0.3662, 0.5807, 0.8502], ["Mg", 0.7578, 0.9737, 0.3548], ["O", 0.6951, 0.8169, 0.291], ["Mg", 0.7435, 0.9133, 0.8535], ["Mg", 0.8804, 0.8382, 0.045], ["Mg", 0.1186, 0.8296, 0.6397], ["Mg", 0.3508, 0.2435, 0.109], ["O", 0.8968, 0.842, 0.8641], ["O", 0.3005, 0.823, 0.622], ["Mg", 0.1965, 0.6627, 0.0346], ["O", 0.7436, 0.309, 0.332], ["O", 0.5906, 0.1889, 0.1422], ["Mg", 0.2908, 0.8013, 0.7977], ["Mg", 0.6812, 0.4383, 0.7682], ["O", 0.2871, 0.4411, 0.7919], ["O", 0.8448, 0.1009, 0.2933], ["O", 0.2937, 0.5645, 0.5432], ["O", 0.981, 0.7253, 0.6451], ["O", 0.1295, 0.8825, 0.7998], ["Sr", 0.1081, 0.2321, 0.7481], ["O", 0.7371, 0.607, 0.7677], ["Mg", 0.5063, 0.0941, 0.2525], ["Mg", 0.1247, 0.5147, 0.8013], ["Mg", 0.5791, 0.2961, 0.9941], ["Mg", 0.4938, 0.8962, 0.8683], ["O", 0.2588, 0.7122, 0.2267], ["Mg", 0.7462, 0.5226, 0.1195], ["Mg", 0.2628, 0.3922, 0.9522], ["Mg", 0.7279, 0.6118, 0.6037], ["Mg", 0.1074, 0.6314, 0.2665], ["O", 0.043, 0.7539, 0.0448], ["O", 0.2716, 0.1142, 0.0172], ["O", 0.0951, 0.5446, 0.1215], ["O", 0.6162, 0.2772, 0.8212], ["O", 0.4575, 0.3404, 0.6015], ["O", 0.5655, 0.6703, 0.5948], ["Mg", 0.5939, 0.1103, 0.7641], ["Mg", 0.7877, 0.4598, 0.4067], ["Mg", 0.3773, 0.8021, 0.1217], ["O", 0.1658, 0.0001, 0.2579], ["Sr", 0.6225, 0.2212, 0.5072], ["O", 0.7644, 0.0632, 0.7708], ["O", 0.7095, 0.9006, 0.023], ["Mg", 0.2372, 0.1607, 0.3722], ["O", 0.9997, 0.2149, 0.1329], ["Mg", 0.6459, 0.0577, 0.0363], ["O", 0.4576, 0.7695, 0.4034], ["Mg", 0.991, 0.9788, 0.8029], ["Mg", 0.0104, 0.084, 0.2507], ["Mg", 0.1024, 0.8765, 0.1463], ["O", 0.8113, 0.6869, 0.1093], ["Mg", 0.8647, 0.3578, 0.6136], ["Mg", 0.469, 0.5427, 0.0862], ["O", 0.5938, 0.0258, 0.3763], ["Mg", 0.8825, 0.2286, 0.4036], ["O", 0.8153, 0.2073, 0.5571], ["O", 0.3889, 0.4801, 0.2336], ["O", 0.8406, 0.3545, 0.7811], ["O", 0.264, 0.0675, 0.5177], ["O", 0.4964, 0.5319, 0.4174], ["O", 0.5371, 0.0568, 0.9116], ["O", 0.9366, 0.399, 0.4595], ["Mg", 0.8463, 0.0589, 0.6186], ["O", 0.9857, 0.7081, 0.3452], ["Mg", 0.9213, 0.8031, 0.4934], ["Mg", 0.0582, 0.7517, 0.8762], ["Mg", 0.2019, 0.9819, 0.923], ["Mg", 0.5778, 0.6795, 0.7723], ["O", 0.7075, 0.4446, 0.5761], ["O", 0.1624, 0.4844, 0.3419], ["O", 0.0602, 0.1794, 0.3985], ["Mg", 0.3608, 0.2045, 0.582], ["Mg", 0.3817, 0.1287, 0.8877], ["O", 0.9788, 0.5921, 0.8705], ["Mg", 0.6191, 0.6563, 0.4031], ["O", 0.4126, 0.2964, 0.9588], ["O", 0.7775, 0.1677, 0.0119], ["Mg", 0.4106, 0.6418, 0.2929], ["O", 0.7866, 0.6716, 0.4668], ["O", 0.3204, 0.5434, 0.0145], ["O", 0.0513, 0.0894, 0.9157], ["Mg", 0.0972, 0.3472, 0.4284], ["Mg", 0.0868, 0.0528, 0.5177], ["O", 0.091, 0.4246, 0.6545], ["Mg", 0.8774, 0.6899, 0.776], ["O", 0.3439, 0.9641, 0.8244], ["O", 0.5175, 0.5084, 0.7716], ["Mg", 0.2645, 0.4216, 0.6257], ["Sr", 0.2534, 0.8719, 0.399], ["Sr", 0.0582, 0.5784, 0.518], ["Mg", 0.0317, 0.382, 0.1022], ["Mg", 0.9275, 0.4317, 0.8953], ["Mg", 0.2963, 0.0201, 0.1541], ["Mg", 0.2367, 0.4725, 0.1795], ["Mg", 0.7666, 0.2121, 0.1889], ["Sr", 0.5674, 0.3915, 0.2716], ["Mg", 0.927, 0.0972, 0.0352], ["O", 0.7147, 0.5529, 0.2852], ["O", 0.0739, 0.8893, 0.4935], ["Mg", 0.1273, 0.2033, 0.0211], ["Mg", 0.8239, 0.6924, 0.2944], ["O", 0.3162, 0.1969, 0.7451], ["O", 0.4452, 0.9441, 0.1888], ["O", 0.2094, 0.329, 0.1052], ["Mg", 0.9553, 0.6082, 0.0479], ["O", 0.2465, 0.8758, 0.0491], ["O", 0.2034, 0.6634, 0.8525], ["O", 0.5016, 0.0751, 0.6265], ["O", 0.8822, 0.4509, 0.0559], ["O", 0.5074, 0.6976, 0.1526], ["Mg", 0.5249, 0.4924, 0.5845]]}, "structure_after_r2scan": {"lattice_angstrom": [[11.453, 0.107, 0.031], [0.107, 11.617, -0.218], [0.031, -0.218, 11.808]], "sites_fractional": [["O", 0.2696, 0.3072, 0.4753], ["O", 0.6266, 0.8484, 0.7558], ["Mg", 0.7871, 0.2159, 0.8508], ["O", 0.6065, 0.4406, 0.0703], ["O", 0.4431, 0.7508, 0.8823], ["Mg", 0.6665, 0.7793, 0.1149], ["O", 0.3611, 0.1641, 0.2501], ["Mg", 0.4528, 0.3563, 0.798], ["O", 0.9725, 0.965, 0.1202], ["Mg", 0.5394, 0.8663, 0.293], ["O", 0.0147, 0.0406, 0.6585], ["Mg", 0.3864, 0.7029, 0.5542], ["Sr", 0.6098, 0.8864, 0.5544], ["Mg", 0.3389, 0.4607, 0.4141], ["O", 0.8049, 0.9401, 0.5043], ["Mg", 0.3283, 0.0044, 0.6627], ["O", 0.0907, 0.3578, 0.9247], ["Mg", 0.368, 0.586, 0.8625], ["Mg", 0.7539, 0.9791, 0.3502], ["O", 0.7039, 0.8327, 0.2692], ["Mg", 0.745, 0.9128, 0.8502], ["Mg", 0.8841, 0.8394, 0.0461], ["Mg", 0.0979, 0.8534, 0.6389], ["Mg", 0.3555, 0.2331, 0.1036], ["O", 0.8984, 0.8394, 0.8675], ["O", 0.2895, 0.828, 0.6224], ["Mg", 0.1983, 0.6691, 0.052], ["O", 0.7439, 0.3084, 0.3339], ["O", 0.5904, 0.1879, 0.1435], ["Mg", 0.2839, 0.8032, 0.7946], ["Mg", 0.6915, 0.443, 0.7673], ["O", 0.2916, 0.4407, 0.8025], ["O", 0.8469, 0.1002, 0.2898], ["O", 0.3141, 0.5535, 0.561], ["O", 0.9699, 0.7325, 0.6397], ["O", 0.124, 0.8802, 0.8044], ["Sr", 0.0917, 0.2269, 0.7491], ["O", 0.7377, 0.6114, 0.7658], ["Mg", 0.5108, 0.09, 0.2506], ["Mg", 0.1321, 0.5153, 0.8031], ["Mg", 0.5885, 0.2882, 0.9932], ["Mg", 0.4974, 0.9095, 0.8421], ["O", 0.2203, 0.7285, 0.232], ["Mg", 0.7458, 0.5215, 0.1215], ["Mg", 0.2651, 0.3949, 0.9594], ["Mg", 0.7163, 0.6147, 0.6038], ["Mg", 0.0891, 0.6272, 0.276], ["O", 0.0425, 0.7509, 0.0473], ["O", 0.2724, 0.1092, 0.0161], ["O", 0.0941, 0.5423, 0.1298], ["O", 0.6256, 0.2821, 0.8205], ["O", 0.4476, 0.3368, 0.6319], ["O", 0.5442, 0.6633, 0.6036], ["Mg", 0.6023, 0.1155, 0.759], ["Mg", 0.7886, 0.4587, 0.4057], ["Mg", 0.4147, 0.8166, 0.047], ["O", 0.1747, 0.0019, 0.2585], ["Sr", 0.6253, 0.2617, 0.5191], ["O", 0.7778, 0.0614, 0.7718], ["O", 0.7121, 0.9019, 0.015], ["Mg", 0.2432, 0.1559, 0.3699], ["O", 0.0007, 0.2175, 0.1337], ["Mg", 0.6401, 0.0545, 0.0354], ["O", 0.4536, 0.7516, 0.3931], ["Mg", 0.9813, 0.9785, 0.8072], ["Mg", 0.016, 0.0854, 0.2458], ["Mg", 0.1138, 0.8689, 0.153], ["O", 0.8081, 0.683, 0.1047], ["Mg", 0.8798, 0.3629, 0.6138], ["Mg", 0.4762, 0.5457, 0.0916], ["O", 0.5819, 0.015, 0.3745], ["Mg", 0.8848, 0.2281, 0.4036], ["O", 0.8273, 0.2093, 0.5588], ["O", 0.3949, 0.5096, 0.2454], ["O", 0.8543, 0.3492, 0.781], ["O", 0.2629, 0.0636, 0.5113], ["O", 0.5174, 0.4685, 0.4422], ["O", 0.5414, 0.0628, 0.9024], ["O", 0.9424, 0.4017, 0.4582], ["Mg", 0.849, 0.0582, 0.6151], ["O", 0.959, 0.6845, 0.362], ["Mg", 0.9111, 0.8014, 0.49], ["Mg", 0.0612, 0.7513, 0.883], ["Mg", 0.1967, 0.9805, 0.9258], ["Mg", 0.5782, 0.6837, 0.7779], ["O", 0.7252, 0.4458, 0.585], ["O", 0.1694, 0.4893, 0.351], ["O", 0.0625, 0.18, 0.3969], ["Mg", 0.3643, 0.1963, 0.5858], ["Mg", 0.3757, 0.1282, 0.879], ["O", 0.9827, 0.5909, 0.869], ["Mg", 0.5891, 0.6222, 0.4112], ["O", 0.4157, 0.2905, 0.9557], ["O", 0.7741, 0.1691, 0.011], ["Mg", 0.3811, 0.6765, 0.2583], ["O", 0.7421, 0.6918, 0.4687], ["O", 0.3245, 0.5487, 0.0235], ["O", 0.0457, 0.0942, 0.9132], ["Mg", 0.1049, 0.3474, 0.4277], ["Mg", 0.0838, 0.0507, 0.5068], ["O", 0.0937, 0.4224, 0.6574], ["Mg", 0.88, 0.6902, 0.7752], ["O", 0.34, 0.9626, 0.8239], ["O", 0.5199, 0.5165, 0.7875], ["Mg", 0.2713, 0.4073, 0.6347], ["Sr", 0.2527, 0.8765, 0.4005], ["Sr", 0.0647, 0.5797, 0.5269], ["Mg", 0.0319, 0.3832, 0.1045], ["Mg", 0.9346, 0.4315, 0.8964], ["Mg", 0.3027, 0.0127, 0.1492], ["Mg", 0.2399, 0.4724, 0.1914], ["Mg", 0.7697, 0.2104, 0.1899], ["Sr", 0.5632, 0.379, 0.2635], ["Mg", 0.9277, 0.0977, 0.0362], ["O", 0.7052, 0.5488, 0.2862], ["O", 0.069, 0.8835, 0.4808], ["Mg", 0.129, 0.2061, 0.0188], ["Mg", 0.7988, 0.694, 0.3029], ["O", 0.2919, 0.174, 0.7374], ["O", 0.465, 0.9457, 0.161], ["O", 0.2177, 0.3307, 0.1088], ["Mg", 0.9557, 0.6074, 0.0481], ["O", 0.2519, 0.8693, 0.0445], ["O", 0.2103, 0.6644, 0.8544], ["O", 0.4991, 0.0744, 0.6332], ["O", 0.8835, 0.4507, 0.0525], ["O", 0.5054, 0.7091, 0.1395], ["Mg", 0.4911, 0.4977, 0.6072]]}, "run_times": ["r²SCAN and HSE06 on the channel's crystal in our DFT code (4 atoms): 11 s on 16 vCPUs (Intel Xeon).", "melt, quench and vibrations of the glass with PET-MAD, 6 runs (128 atoms): 2,648 to 3,063 s each on 4 vCPUs (AMD EPYC).", "r²SCAN relaxation of the glass in our DFT code, 6 runs (128 atoms): 119 to 839 s each on 16 vCPUs (AMD EPYC, Intel Xeon).", "levels of the glass in our DFT code, once with HSE06 and twice with dielectric-dependent PBE0, 6 runs (128 atoms): 311 to 452 s each on 16 vCPUs (AMD EPYC).", "melt and quench of the insulator on the channel with PET-MAD, 10 runs (311 atoms): 1,602 to 6,349 s each on 16 vCPUs (AMD EPYC).", "r²SCAN relaxation of the stack in our DFT code, 10 runs (401 atoms): 277 to 1,427 s each on 16 vCPUs (AMD EPYC, Intel Xeon)."]}